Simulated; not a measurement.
{"step": "Si–O + HF → Si–F + H–O", "site": "one of the stack's own Si–O bonds", "place": "2.1 Å into the amorphous SiO₂ from interface 1, amorphous InGaZnO₄ under amorphous SiO₂", "stack": "amorphous SiO₂ on amorphous InGaZnO₄ (model 2)", "series": ["the reactions of one bond (at Si168–O207, one of the stack's own Si–O bonds) in a stack of amorphous SiO₂ on amorphous InGaZnO₄ (model 2), by the reagent", "the step X–Y + HF → X–F + H–Y (X and Y are the bond's own atoms), at the bonds of one interface in a stack of amorphous SiO₂ on amorphous InGaZnO₄ (model 2), at interface 1, amorphous InGaZnO₄ under amorphous SiO₂"], "model": "The clean cell has 245 atoms and is 11.0 × 11.0 Å in the plane. It repeats 14 Å of amorphous InGaZnO₄ and 13 Å of amorphous SiO₂, with no vacuum. The periodic stack has 14 Å of amorphous InGaZnO₄ and 13 Å of amorphous SiO₂, with two abrupt interfaces and no hydrogen. Both glasses were melted and quenched together, with walls to keep their cations from mixing, on the learned potential NEP89, and then annealed on the learned potential PET-MAD, while a restraint kept the layers from polarising along the normal. This one was chosen from 8 that r²SCAN relaxed, by their energies, gaps, built-in fields and odd coordinations. r²SCAN aged it by keeping whichever of 280 local disturbances lowered it, and relaxed its atoms and its period at a fixed area. It is one model of many possible local structures.", "method": "Plane-wave PAW DFT in our DFT code, with waves that fade out about a cutoff of 510 eV and end at 561, the one k-point (¼, ¼, ¼) and 0.01 eV of Gaussian smearing. A model of springs sketched routes for this step, with its possible partners and the sides from which they meet. A learned potential followed those, and proposed 3 routes. The meta-GGA r²SCAN took a single point at each one's top, and relaxed the ends of each, with all atoms free in a fixed lattice. It ran a climbing-image nudged elastic band of five inner images on 1 of them. The screened hybrid HSE06 then relaxed that route's ends and band again. The values in the double range-separated hybrid HISS are single points on HSE06's structures. The values in r²SCAN+rVV10 and the GGA RPBE are single points on r²SCAN's structures. The periodic images of each stage's fitted dipole are removed by this study's own model of layered dielectrics. Every functional's start, top and end were solved with a search for lower electronic states. This is one step at one site of one model, and another mechanism can be lower. The energies have no vibrations, tunnelling or temperature.", "known_errors": "Against 10 measured activation energies of H₂'s reaction with dangling bonds and of the H's loss, with zero-point terms, HSE06 was 0.35 eV off on average (16% of their size). That missed our marks, but beat predicting no change between like cases. The others' mean misses were: HISS 0.36 eV (17%), r²SCAN 0.39 eV (18%). At the Si and Ge of a channel, its barriers counted from H₂ in the gas were on average 0.33 eV too low (21%), and its energies to free an H atom 0.48 eV too high (18%). Some of the measured barriers count from H₂ dissolved in the oxide, which could move that first error by 0.1 eV (6%) either way. Those are all in Si, SiGe, SiC or SiO₂, and no other material's, passivant's or step's energy was checked. In 162 cases drawn at random, a wider search from another seed found a top over 0.1 eV lower in r²SCAN for 11, by up to 1.05 eV (65% of its barrier). In 124 cases, VASP's r²SCAN barrier on the same structures differed by 0.01 eV on average (0.9%).", "notes": ["In HSE06 and r²SCAN an atom over 5 Å away moves by over 0.4 Å between the ends, so the energies may include a change in the stack itself."], "conventions": "The reaction energy is the end's less the start's. Each is this route's own local minimum, with the reactants or the products side by side, and their lowest form can lie well under it. Atoms keep their numbers in the clean stack, but for added ones and the site's own H, which follow those, and z runs across the layers. Each near atom is given in one periodic image, so a bond may cross the cell's edge. An IAO charge is an atom's charge in our DFT code's intrinsic atomic orbitals.", "bonds_in_HSE06": {"broken": ["Si168–O207", "F246–H247"], "formed": ["Si168–F246", "O207–H247"]}, "barrier_eV": {"HSE06": 1.89, "HISS": 1.98, "r²SCAN": 1.93, "r²SCAN+rVV10": 1.95, "RPBE": 1.77}, "reverse_barrier_eV": {"HSE06": 0.79, "HISS": 0.83, "r²SCAN": 0.8, "r²SCAN+rVV10": 0.79, "RPBE": 0.74}, "reaction_energy_eV": {"HSE06": 1.1, "HISS": 1.14, "r²SCAN": 1.13, "r²SCAN+rVV10": 1.16, "RPBE": 1.03}, "eV over the neutral site alone and HF in the gas": {"start": {"HSE06": 0.1, "HISS": 0.03, "r²SCAN": -0.12, "r²SCAN+rVV10": -0.29, "RPBE": 0.53}, "top": {"HSE06": 1.99, "HISS": 2.0, "r²SCAN": 1.81, "r²SCAN+rVV10": 1.66, "RPBE": 2.31}, "end": {"HSE06": 1.2, "HISS": 1.17, "r²SCAN": 1.02, "r²SCAN+rVV10": 0.87, "RPBE": 1.56}}, "agreement_of_the_functionals": {"spread_of_the_barrier": "0.21 eV, or 11% of HSE06's barrier", "all_give_the_reaction_energy_one_sign": true}, "paths": {"HSE06": {"distance_along_it_angstrom": [0.0, 1.03, 1.94, 2.89, 4.07, 4.92, 5.62], "uncorrected_energy_eV": [0.0, 0.09, 0.47, 0.94, 1.89, 1.22, 1.1], "lengths_angstrom": {"Si168–O207": [1.73, 1.73, 1.75, 1.82, 2.39, 2.77, 2.94], "Si168–F246": [3.13, 3.12, 3.09, 2.77, 2.07, 1.69, 1.66], "O207–H247": [3.1, 2.91, 2.26, 1.79, 1.33, 0.99, 0.97], "F246–H247": [0.94, 0.93, 0.92, 0.93, 1.03, 1.47, 1.56]}}, "r²SCAN": {"distance_along_it_angstrom": [0.0, 1.03, 2.28, 3.33, 4.41, 5.27, 6.13], "uncorrected_energy_eV": [0.0, 0.05, 0.47, 1.06, 1.93, 1.25, 1.13], "lengths_angstrom": {"Si168–O207": [1.73, 1.73, 1.76, 1.84, 2.38, 2.77, 2.9], "Si168–F246": [3.13, 3.12, 3.04, 2.72, 2.08, 1.69, 1.66], "O207–H247": [3.1, 3.07, 2.36, 1.75, 1.33, 0.99, 0.97], "F246–H247": [0.94, 0.94, 0.93, 0.93, 1.03, 1.48, 1.66]}}}, "hydrogen's_vibrations_in_r²SCAN": {"moving_atoms_with_all_others_held": ["H247"], "harmonic_modes_per_cm": {"start": [583, 761, 3520], "top": [918, 1130, 2124], "end": [661, 1067, 3478]}, "note": "The top's unstable mode needs atoms that are held here, so it isn't among these, and the top's zero-point term keeps a mode too many.", "zero_point_energy_to_add_eV": {"barrier": {"H": -0.043, "D": -0.03}, "reverse_barrier": {"H": -0.064, "D": -0.045}, "reaction_energy": {"H": 0.021, "D": 0.015}}}, "rates": {"about": "Estimates as (kT/h) exp(−barrier/kT), with any zero-point term above, and with no entropy or tunnelling. They are for atoms that already lie as at that end, so the supply of a reactant isn't in them. A barrier under 0.15 eV has none, nor has a path with no top between its ends, or an end that is held or that lies over a dip. The isotope ratio is from the harmonic partition functions of the modes above. An error of 0.1 eV is a factor of 18 at 125 °C, and of 6 at 400 °C.", "forward at 125 °C": {"log10_per_second": {"HSE06": -10.5, "HISS": -11.6, "r²SCAN": -11.0, "r²SCAN+rVV10": -11.2, "RPBE": -8.9}, "spread_in_decades": 2.7, "rate_over_that_with_D_for_every_moving_H": 1.6}, "forward at 400 °C": {"log10_per_second": {"HSE06": -0.7, "HISS": -1.4, "r²SCAN": -1.0, "r²SCAN+rVV10": -1.1, "RPBE": 0.2}, "spread_in_decades": 1.6, "rate_over_that_with_D_for_every_moving_H": 1.4}, "reverse at 125 °C": {"log10_per_second": {"HSE06": 3.7, "HISS": 3.2, "r²SCAN": 3.6, "r²SCAN+rVV10": 3.7, "RPBE": 4.4}, "spread_in_decades": 1.2, "rate_over_that_with_D_for_every_moving_H": 1.8}, "reverse at 400 °C": {"log10_per_second": {"HSE06": 7.7, "HISS": 7.4, "r²SCAN": 7.6, "r²SCAN+rVV10": 7.7, "RPBE": 8.1}, "spread_in_decades": 0.7, "rate_over_that_with_D_for_every_moving_H": 1.4}}, "electrons_in_HSE06": {"gap of amorphous InGaZnO₄, eV": 2.62, "start": {"iao_charges": {"F246": -0.5, "H247": 0.45, "Si168": 1.8, "O207": -0.86}}, "top": {"iao_charges": {"F246": -0.45, "H247": 0.43, "Si168": 1.81, "O207": -0.87}}, "end": {"iao_charges": {"F246": -0.52, "H247": 0.42, "Si168": 1.83, "O207": -0.79}}}, "ends_in_HSE06": {"start": [{"atom": "F246", "bonds_angstrom": {"H247": 0.937}}, {"atom": "H247", "bonds_angstrom": {"F246": 0.937}}, {"atom": "Si168", "bonds_angstrom": {"O134": 1.572, "O218": 1.597, "O193": 1.611, "O207": 1.729}, "bond_angles_degrees": [102.8, 103.9, 104.4, 112.7, 115.7, 116.7]}, {"atom": "O207", "bonds_angstrom": {"Si153": 1.669, "Si168": 1.729, "In28": 2.219}, "bond_angles_degrees": [112.4, 119.0, 128.0]}], "end": [{"atom": "F246", "bonds_angstrom": {"Si168": 1.66}}, {"atom": "H247", "bonds_angstrom": {"O207": 0.975}}, {"atom": "Si168", "bonds_angstrom": {"O134": 1.56, "O193": 1.599, "O218": 1.6, "F246": 1.66}, "bond_angles_degrees": [98.5, 98.5, 111.0, 114.3, 115.5, 117.1]}, {"atom": "O207", "bonds_angstrom": {"H247": 0.975, "Si153": 1.647, "In28": 2.151}, "bond_angles_degrees": [101.5, 112.0, 141.9]}]}, "near_atoms_in_HSE06_angstrom": {"start": {"H247": [-1.27, -0.18, 1.33], "F246": [-1.23, 0.36, 0.56], "O207": [1.29, -0.43, -0.4], "Si168": [0.59, -2.0, -0.42], "Si153": [2.06, 0.35, 0.86], "In28": [0.83, 0.72, -2.24], "O193": [0.59, -2.41, 1.14], "O182": [1.1, 0.43, 2.14], "O180": [-0.44, 2.18, -1.49], "O120": [0.0, -0.95, -3.06], "O116": [-1.17, -1.17, 2.71], "O134": [-0.93, -2.07, -0.82], "O218": [1.6, -2.88, -1.28], "O118": [-0.07, 3.17, 1.08], "Si143": [-0.55, -2.61, 2.26], "O195": [2.46, 1.84, 0.4], "O185": [3.34, -0.5, 1.26], "O204": [-3.79, 0.69, -0.78], "O241": [2.65, 1.86, -2.13], "O95": [-3.14, 1.9, 1.66], "In36": [-1.67, -2.25, -2.66], "Si144": [2.67, 2.87, -0.84], "Si171": [-1.32, -0.35, 4.13], "O140": [-1.83, -3.58, 1.9], "O220": [-2.46, 0.79, 3.93], "Si154": [3.04, -3.4, -1.79]}, "top, those over 0.1 Å from the start": {"H247": [0.0, 0.0, 0.0], "F246": [-0.87, -0.53, -0.14], "O207": [1.29, 0.05, -0.3], "Si168": [0.37, -2.14, -0.49], "Si153": [2.23, 0.63, 0.9], "In28": [0.91, 0.83, -2.24], "O193": [0.55, -2.31, 1.08], "O182": [1.37, 0.51, 2.24], "O120": [-0.13, -0.88, -2.89], "O116": [-1.11, -1.07, 2.74], "O134": [-0.92, -2.86, -0.98], "O218": [1.68, -2.43, -1.34], "Si143": [-0.54, -2.5, 2.26], "O195": [2.61, 2.17, 0.57], "O185": [3.56, -0.22, 1.04], "O204": [-3.68, 0.56, -0.76], "O241": [2.71, 1.99, -2.03], "O95": [-3.03, 2.0, 1.52], "In36": [-1.74, -2.32, -2.71], "Si144": [2.71, 3.06, -0.78], "Si171": [-1.32, -0.25, 4.11], "O140": [-1.84, -3.45, 1.89], "O220": [-2.47, 0.87, 3.87], "Si154": [2.98, -3.3, -1.81]}, "end, those over 0.1 Å from the start": {"H247": [0.53, 0.08, 0.19], "F246": [-0.57, -0.85, -0.41], "O207": [1.37, 0.4, -0.17], "Si168": [0.24, -2.3, -0.5], "Si153": [2.41, 0.88, 1.02], "O193": [0.51, -2.51, 1.06], "O182": [1.57, 0.58, 2.34], "O180": [-0.49, 2.27, -1.51], "O120": [-0.19, -0.87, -2.96], "O116": [-1.04, -1.06, 2.69], "O134": [-0.92, -3.17, -1.08], "O218": [1.61, -2.27, -1.32], "O195": [2.74, 2.41, 0.68], "O185": [3.7, -0.04, 0.97], "O204": [-3.67, 0.56, -0.77], "O241": [2.69, 1.98, -1.97], "O95": [-3.03, 2.07, 1.48], "In36": [-1.73, -2.35, -2.72], "Si144": [2.71, 3.13, -0.78], "Si171": [-1.3, -0.25, 4.07], "O140": [-1.87, -3.45, 1.93], "O220": [-2.45, 0.87, 3.8], "Si154": [2.88, -3.21, -1.8]}}, "run_times": ["r²SCAN relaxation in our DFT code (245 atoms): 64 s on 16 vCPUs (AMD EPYC).", "r²SCAN single point with a search for lower states in our DFT code, 4 runs (245 to 247 atoms): 119 to 228 s each on 16 vCPUs (AMD EPYC, Intel Xeon).", "sketches of the reaction's routes from a model of springs: 5 s on 2 vCPUs (AMD EPYC).", "searches for saddles and their ends with a learned potential, and not DFT (247 atoms): 36 s on one shared H100.", "r²SCAN single point in our DFT code, 3 runs (247 atoms): 62 to 69 s each on 16 vCPUs (AMD EPYC).", "r²SCAN relaxation of a reaction's end in our DFT code, 6 runs (247 atoms): 137 to 210 s each on 16 vCPUs (AMD EPYC).", "r²SCAN elastic band in our DFT code (247 atoms): 1,045 s on 16 vCPUs (AMD EPYC).", "HSE06 relaxation in our DFT code (245 atoms): 499 s on 16 vCPUs (AMD EPYC).", "HSE06 single point with a search for lower states in our DFT code, 4 runs (245 to 247 atoms): 36 to 38 s each on one H200.", "HSE06 relaxation of a reaction's end in our DFT code, 2 runs (247 atoms): 21 to 23 s each on one H100.", "HSE06 elastic band in our DFT code (247 atoms): 89 s on one H200.", "HISS single point with a search for lower states in our DFT code, 4 runs (245 to 247 atoms): 54 to 69 s each on one H200.", "RPBE single point with a search for lower states in our DFT code, 4 runs (245 to 247 atoms): 85 to 142 s each on 16 vCPUs (AMD EPYC, Intel Xeon).", "r²SCAN+rVV10 single point with a search for lower states in our DFT code, 4 runs (245 to 247 atoms): 113 to 181 s each on 16 vCPUs (AMD EPYC).", "r²SCAN displacements of hydrogen in our DFT code, 3 runs (247 atoms): 224 to 301 s each on 16 vCPUs (AMD EPYC, Intel Xeon)."]}